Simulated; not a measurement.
{"formula": "Ge3N4", "space_group": "Fd-3m", "property": "the bulk modulus, at the volume where the RPA's energy is least", "method": {"name": "the RPA on the bulk modulus, starting from the crystal as relaxed in r²SCAN", "program": "VASP 6.6.1; our DFT code", "by_quantity": ["bulk modulus: RPA"], "in_general": "Exact exchange plus correlation in the random-phase approximation (RPA), on r²SCAN's orbitals, at five volumes, without vibrations. The ground state's own method gives the curve's shape. Against measurements listed by Goldzak et al. (2022) and Levämäki et al. (2014), it missed on average by 2% for seven simple insulators, 4% for ten nonmagnetic transition metals and 7% for five soft metals. r²SCAN missed by 3, 8 and 6%. VASP gives the exchange and correlation energies, or our DFT code for a soft metal, and in a check the other repeats them. Our own scripts choose the cells, combine and extrapolate the runs, and fit the curve.", "caveats": ["The error is judged from the energies' scatter and their changes with the settings, and from the error of the volume, on which a modulus depends steeply. It leaves out the RPA's own error."]}, "notes": ["The error is judged from the energies' scatter and their changes with the settings, and from the error of the volume, on which a modulus depends steeply. It leaves out the RPA's own error. The calculations went as far as 27 k-points."], "structure": {"origin_choice": 2, "cell": {"a": 8.215}, "sites": [["Ge", "8a", 0.125, 0.125, 0.125], ["Ge", "16d", 0.5, 0.5, 0.5], ["N", "32e", 0.2581, 0.2581, 0.2581]], "relaxed_in": "r²SCAN", "starting_structure": "a calculated one from the Materials Project"}, "values": {"bulk_modulus_by_the_RPA_in_GPa": 254}, "notes_on_the_results": {"notes": ["VASP calculated the energy by the RPA, with exact exchange, on r²SCAN's orbitals, at 8.11, 8.74, 9.42, 10.15 and 10.94 Å³ per atom. At each volume, r²SCAN relaxed the atoms.", "Bulk modulus by the RPA: 254 ± 17 GPa, at zero pressure and without vibrations. That is at 9.85 Å³ per atom, where its energy is least.", "From the same cells r²SCAN gives 247 GPa, at its own 9.90 Å³ per atom. The two methods' own moduli differ by no more than the error, so this doesn't settle which is the larger.", "At those volumes the RPA's energy lies 342, 117, 8, 0 and 71 meV per atom above the lowest of them, and r²SCAN's figures are 359, 129, 15, 0 and 65.", "r²SCAN's curve is scaled and tilted to fit the RPA's energies, which scatter about it by 0.6 meV per atom. The symmetry is kept, so nothing here tests whether the crystal is stable."], "on_the_method": {"uncertainty_of_the_calculation": {"bulk modulus": "16 GPa"}}}, "run_times": {"this_calculation": ["Our DFT code, r²SCAN relaxation in a fixed cell, 5 runs (14 atoms, 7×7×7 k-mesh): from 13 s to 22 s (both of those: 3 steps) on 4 vCPUs, summing to 83 s.", "Our DFT code, r²SCAN relaxation in a fixed cell, 2 runs (14 atoms, 7×7×7 k-mesh, 3 steps): 5 to 6 s each on 16 vCPUs (AMD EPYC)."]}}